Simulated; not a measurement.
{"formula": "KCo2ScF8", "space_group": "C2/m", "property": "band gap", "method": {"name": "HSE06, without phonons or spin–orbit coupling", "program": "dft", "known_error": "In our tests on 44 magnetic insulators of 3d metals, HSE06 missed the measured gap, mostly an edge of absorption, by 0.7 eV on average, and was usually too wide."}, "notes": ["HSE06's band edges were sought on its k-mesh, at points where the ground state's bands lie at or near their edges, and where its own levels pointed to a narrower gap. So a place that symmetry doesn't fix is usually taken from those bands, and is only rough.", "Excitations within a partly filled d shell can absorb light far below this gap.", "Coordinates of k are in the reciprocal axes of the conventional cell.", "The remaining notes are on the crystal's structure and ground state.", "r²SCAN+U can choose the wrong magnetic order, or give one to a crystal that really has none."], "values": {"band_gap_eV": 5.32, "gap_type": "indirect", "valence_top_at": "Γ", "conduction_bottom_at": "zone-boundary point k = (0.5, 0.5, 0)", "least_direct_gap_eV": 5.38, "least_direct_gap_at": "near k = (0, 0.52, 0)", "sizes_of_the_largest_moments_within_atomic_spheres_μB": {"Co": 2.61}}, "structure": {"cell": {"a": 7.713, "b": 6.47, "c": 7.21, "beta": 101.93}, "sites": [["K", "2a", 0, 0, 0], ["Co", "4i", 0.4506, 0, 0.772], ["Sc", "2c", 0, 0, 0.5], ["F", "4i", 0.2649, 0, 0.5377], ["F", "4i", 0.3386, 0, -0.0049], ["F", "8j", 0.0221, 0.2177, 0.7064]], "relaxed_in": "r²SCAN+U (U = 2.3 eV on Co)", "starting_structure": "a calculated one from the Alexandria database"}, "ground_state": {"method": "r²SCAN+U", "program": "dft", "energy_above_hull_meV_per_atom": 96, "band_gap_eV": 4.18, "magnetic_order": "antiferromagnetic"}, "run_times": {"this_property": ["HSE06 single point with band energies (12 atoms, 30 k-points, bands at 7 k-points, spin-polarised): 32 s on 16 vCPUs (Intel Xeon)."]}}